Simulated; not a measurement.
{"formula": "Ba2Cu2FeF12", "space_group": "P-1", "property": "surface energy and work function", "of": {"face": "(1 -1 0)", "termination": "F, with F at 0.59 Å beneath it as cut"}, "method": {"name": "r²SCAN on a slab", "program": "dft", "known_error": "In our r²SCAN tests on four faces of Fe and Ni, work functions were 0.25 to 1.0 eV too low, and Fe's mean surface energy matched measurement; other magnets' are untested."}, "notes": ["The slab was started in the crystal's magnetic order, and no other was tried at the face.", "The surface stress is rough: in our test on one face of a metal, it went from 0.8 to 1.9 N/m with the mesh and the thickness.", "The moments are sizes, for each element's outermost atoms, however deep those lie. Each is within a sphere whose radius is about 0.4 of its atom's shortest bond, so a change in that bond at the face changes the value by that alone.", "The cut isn't flat, but goes round some atoms.", "The cut breaks 15.9 Ba–F (2.81 to 2.94 Å) and 3.2 Cu–F (1.97 Å) bonds per nm², for the two new faces together.", "The slab's atoms weren't shaken in DFT, so any distortion that orders the orbitals at the face may have been missed. In our tests with a U on six faces whose ions have a choice of orbitals, shaking lowered two surface energies, by 12 and 23%.", "The slab is bare and stoichiometric. A learned potential (PET-OMat) chose its cut and starting positions, from which r²SCAN relaxed it. A reconstruction may have been missed, and no other thickness was tried.", "The remaining notes are on the crystal's structure and ground state.", "r²SCAN can choose the wrong magnetic order, or give one to a crystal that really has none."], "caution": "Some of these results are doubtful; see the notes after them.", "values": {"surface_energy_J_per_m2": 0.39, "work_function_eV": null, "tensile_surface_stress_averaged_over_directions_N_per_m": 1.0, "outer_atoms_move_out_from_slab_middle_A": {"F": -0.41}, "moment_within_spheres_of_topmost_atoms_μB": {"Cu": 0.77, "Fe": 3.89}, "their_moment_within_spheres_in_the_crystal_μB": {"Cu": 0.99, "Fe": 3.94}}, "structure": {"cell": {"a": 5.318, "b": 6.864, "c": 7.358, "alpha": 64.83, "beta": 70.17, "gamma": 73.85}, "sites": [["Ba", "2i", 0.2084, 0.2946, 0.2666], ["Cu", "2i", 0.4409, 0.7243, 0.3353], ["Fe", "1a", 0, 0, 0], ["F", "2i", 0.0424, 0.7158, 0.0029], ["F", "2i", 0.097, 0.8883, 0.2636], ["F", "2i", 0.2551, 0.467, 0.5423], ["F", "2i", 0.3262, 0.8458, 0.5389], ["F", "2i", 0.3756, 0.0214, 0.8477], ["F", "2i", 0.4754, 0.4007, 0.8616]], "relaxed_in": "r²SCAN", "starting_structure": "a guess, made by putting other elements into another crystal's structure, and relaxing or resizing it with learned potentials", "slab": {"atoms": 102, "thickness_A": 10.7, "surface_cell": {"a": 8.96, "b": 14.72, "gamma": 107.1}}}, "ground_state": {"method": "r²SCAN", "program": "dft", "energy_above_hull_meV_per_atom": 0, "magnetic_order": "antiferromagnetic", "kind_of_order_is_decided_in_this_method": false}, "notes_on_the_results": {"notes": ["The crystal has next to no gap, but the slab has one of 0.20 eV, and its Fermi level is taken at the middle of that. So its levels are unreliable, and aren't given as values.", "The atoms of so soft a crystal can stay where the learned potential left them, with forces under the limit, so the outer atoms' moves are unsure.", "In r²SCAN+U (U = 2.5 eV on Fe) the crystal has a gap of 0.14 eV. Here it's relaxed and cut without the U, which our slabs keep only for closed shells, or for magnets with a clear gap. The slab's d or f electrons may still have settled in other orbitals than the crystal's, which isn't checked directly.", "The remaining notes are on the crystal's structure and ground state.", "The magnetic order is undecided, since the lowest states are too close to rank with confidence.", "Without a U, the gap in r²SCAN of a compound with moments on an open d shell can be several times too narrow."]}, "run_times": {"this_property": ["The learned potential PET-OMat, first guess at the structure, which DFT may not use (34 atoms): 11 s on 4 vCPUs (AMD EPYC).", "The learned potential PET-OMat, screening and relaxations of candidate slabs, 4 runs: from 2.1 min (at most 96 atoms, 1 face) to 6.9 min (at most 150 atoms, 8 faces) on 16 vCPUs (AMD EPYC), summing to 16 min.", "r²SCAN relaxation in a fixed cell, 4 runs (spin-polarised, cell with vacuum): from 6.4 min (68 atoms, 21 k-points, 6 steps) to 14 min (102 atoms, 15 k-points, 9 steps) on 16 vCPUs (Intel Xeon), summing to 35 min.", "r²SCAN single point, 7 runs (spin-polarised): from 5.1 min (34 atoms, 605 k-points) to 13 min (102 atoms, 28 k-points, cell with vacuum) on 16 vCPUs (Intel Xeon), summing to 61 min.", "r²SCAN single point with band energies (102 atoms, 28 k-points, bands at 17 k-points, spin-polarised, cell with vacuum): 13 min on 16 vCPUs (Intel Xeon).", "Together these used 34 vCPU-hours.", "These runs were for 4 cuts of its faces together."]}}